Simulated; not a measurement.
{"formula": "LaMoFe11", "space_group": "Imm2", "property": "plasma frequency and Fermi velocity", "method": {"name": "r²SCAN", "program": "The DFT code and BoltzTraP2 26.3.1", "known_error": "In our tests on 28 metals, its plasma frequencies missed the measured ones by 13% in the median and were mostly too high, most of all in the magnets Fe and FeSn, at 1.7 and 2.6 times the measured."}, "notes": ["BoltzTraP2 interpolated the bands from 1408 irreducible k-points. The sums over the Fermi surface are at 300 K, without spin–orbit coupling. The plasma frequency is Drude's, unscreened. All electrons are taken to have one mean free path λ, which isn't calculated. Correlations that make electrons heavier are left out.", "These are the figures of the magnetic order that is given, and can change much with that order.", "The remaining notes are on the crystal's structure and ground state.", "r²SCAN puts the magnetic metals Cr, Fe and Co too low in energy beside many of their compounds, so one that has been made can seem unstable, most of all where that element is among its competing phases.", "r²SCAN can give a metal moments that are too large, or that the real one lacks, and can choose the wrong order."], "values": {"plasma_frequency_eV": 2.06, "rms_fermi_velocity_1e5_m_per_s": 1.87, "resistivity_times_mean_free_path_1e-16_ohm_m2": 24.3, "lowest_plasma_frequency_eV": 1.83, "highest_plasma_frequency_eV": 2.29, "resistivity_times_mean_free_path_along_best_axis_1e-16_ohm_m2": 20.5, "resistivity_times_mean_free_path_along_worst_axis_1e-16_ohm_m2": 30.2, "spin_polarisation_of_current_percent": 21}, "structure": {"cell": {"a": 4.797, "b": 8.664, "c": 8.682}, "sites": [["La", "2a", 0, 0, 0], ["Mo", "2a", 0, 0, 0.3699], ["Fe", "2a", 0, 0, 0.6462], ["Fe", "2b", 0, 0.5, 0.2659], ["Fe", "2b", 0, 0.5, 0.7432], ["Fe", "4d", 0, 0.2764, 0.5088], ["Fe", "4d", 0, 0.3583, 0.008], ["Fe", "8e", 0.2482, 0.2484, 0.7553]], "relaxed_in": "r²SCAN", "starting_structure": "a guess, made by putting other elements into another crystal's structure, and relaxing or resizing it with learned potentials"}, "ground_state": {"method": "r²SCAN", "program": "dft", "energy_above_hull_meV_per_atom": 111, "magnetic_order": "ferrimagnetic"}, "notes_on_the_results": {"notes": ["The plasma frequency is 2.29 eV along a, 2.04 along c and 1.83 along b, with a root mean square of 2.06.", "The resistivity times λ is 20.5 × 10⁻¹⁶ Ω m² along a, 23.9 along c and 30.2 along b, with a harmonic mean of 24.3.", "The mean plasma frequency is 1.60 eV for the majority spin and 1.30 eV for the minority spin, which add in squares. In these sums the two spins have 0.30 and 0.35 states per eV and atom, with root-mean-square velocities of 2.14 and 1.60 × 10⁵ m/s. With one relaxation time, the current's spin polarisation is 21%, in favour of the majority spin."]}, "run_times": {"this_property": ["r²SCAN single point with band energies, 12 runs (13 atoms, 540 k-points, spin-polarised): from 28 s (bands at 72 k-points) to 3.5 min (bands at 320 k-points) on 16 vCPUs, summing to 23 min.", "BoltzTraP2, band interpolation and Boltzmann transport, 4 runs (13 atoms, 15 bands): from 5 s (72 irreducible k-points) to 16 s (1,408 irreducible k-points) on 4 vCPUs (AMD EPYC), summing to 34 s.", "Together these used 6.0 vCPU-hours."]}}